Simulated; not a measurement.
{"film": "amorphous InGaZnO₄", "defect": "an oxygen vacancy", "method": "Plane-wave PAW DFT in VASP 6.6.1, with the potentials In_d, Ga_d_GW, Zn, O and H, at 450 eV, in a periodic amorphous cell of about 72 metal atoms, made self-consistent at the one k-point (¼, ¼, ¼). Each run begins with a rough one in PBEsol, which in a charged cell gives a BRMIX warning, as it starts from neutral atoms. Every run is a single point at a structure that r²SCAN relaxed in our DFT code, in a cell that a learned potential had quenched. A defect's structure is a minimum from a search about one site. It needn't be the lowest there, nor its charge the stable one. The cell has one defect for about 100 O, and a uniform background cancels any charge. Its O are matched to the perfect film's by the least movement, which also names any vacant site, and a distance from the defect is from the nearest of that site and its H. r²SCAN and LAK are meta-GGAs, and HSE06 is a screened hybrid. A hyperfine coupling, as ESR or ENDOR sees it, is between the cell's one unpaired electron and a nucleus, with the atoms at rest, scalar relativity and no spin–orbit coupling. It has an isotropic (Fermi contact) part and a dipolar one, and its principal values include both. The core's polarisation is included for O, and left out for the metals. The nuclear g-factors are 5.586 for ¹H, −0.758 for ¹⁷O, 1.231 for ¹¹⁵In, 1.344 for ⁶⁹Ga and 0.350 for ⁶⁷Zn, from PySCF's table. An atom's spin is that within its own sphere, so the atoms' spins add up to less than one, and H's small sphere holds only about 37% of a neutral H atom's. The spread is the share of the atoms over which the spin lies, by the participation ratio of their spins' sizes. The pattern's standard deviation is that in field of all the ESR lines together, resolved splittings included, from the couplings of all the cell's In, Ga and H, taken as those isotopes, over all directions, at a g of 2 and in a much greater field. It isn't one line's width, and where one nucleus gives most of it, ESR may see separate lines. In, Ga and Zn count as bonded to O within 2.65, 2.35 and 2.5 Å, and to H within 2.45, 2.2 and 2.25, and H to O within 1.3.", "film's_making": "The film is modelled by 8 cubic, periodic and stoichiometric cells of 168 atoms, with no surface and no hydrogen of their own. A learned potential cooled each from a melt, at 10 K/ps from 1,900 to 700 K, at no pressure. r²SCAN relaxed the cells to zero pressure, though a cube keeps a shear stress of about 1 GPa, and aged them: it put a vacancy (neutral, and +2) or a proton at each O, or a hydride beside each metal atom, relaxed, undid that and relaxed again, and kept any form that was over 0.04 eV lower with no O–O or metal–metal bond. A wider search can still find lower ones. A sputtered or ALD film isn't made so, and its structure may differ.", "known_errors": "Such a form is almost never the stable one, and many sites have none. Of about 2,100, 99% lay over the mean of the two neighbouring charges in HSE06, and a neutral H atom by 1.7 to 3.2 eV. In eight small radicals in r²SCAN, each element's largest principal values were on average within 3% of those of PySCF with all electrons. In another, whose spin lies in a p orbital of O, r²SCAN's isotropic part there was 50% too large, and HSE06's 4%. At a Zn with spin in its d shell, the core's term that is left out can exceed the isotropic coupling. In six defects' cells in r²SCAN, four k-points moved the largest isotropic coupling by at most 3%, though in three the gap closed, so a larger cell, which wasn't tried, might not hold the electron so. LAK's and HSE06's values are at r²SCAN's structure, and would differ at their own. No second code has repeated a film.", "lab_check": "Against the largest principal values at ten nuclei, of interstitial Zn in ZnSe, H in CaF₂, muonium in MgO and the radicals ZnH, GaO and InO, HSE06's median miss was 5%, with eight within 30%, which passes our bars of 15% and three quarters. r²SCAN's was 5%, and LAK's 6%. But the only Ga and In among them, in GaO and InO, were 46 and 68% too small in HSE06, 30 and 44% in r²SCAN, and 10 and 12% in LAK. We found no measured coupling of a vacancy, or in a film.", "series": "Hyperfine couplings: oxygen vacancies in amorphous InGaZnO₄", "cell": {"name": "cell 5, site 159", "atoms_with_no_defect": "In24 Ga24 Zn24 O96", "side_Å": 12.84, "film's_density_g/cm³": 5.84}, "charge": "+1", "metals_about_the_vacant_site_in_the_perfect_film": "In2Ga", "atoms_within_4_Å_of_the_defect_or_described_below,_by_their_numbers_in_this_cell,_xyz_in_Å": "the vacant site: 0.00 0.00 0.00; In 3: -1.02 -1.47 -0.68; In 13: 1.60 -0.21 1.14; O 111: -2.17 0.93 0.36; O 97: -0.12 0.88 2.43; Ga 38: -1.18 2.32 -0.44; Ga 46: -1.81 0.20 2.04; O 117: 1.58 -0.39 -2.24; O 101: -0.60 1.94 -2.09; O 160: -1.59 -1.64 1.90; O 95: 0.31 2.94 0.51; O 116: -1.21 -1.12 -2.75; O 148: 2.38 -2.07 0.71; O 144: 2.27 1.66 1.66; O 109: -0.03 -3.27 -0.44; In 0: 0.06 0.44 -3.51; O 90: 3.51 0.29 -0.44; Ga 30: 0.40 2.71 2.43; O 147: 1.53 -1.17 3.17; Ga 36: 2.88 1.00 -2.20; O 145: -2.84 -2.44 -0.64; Ga 28: 1.34 -3.54 0.74; In 2: -0.56 -5.20 -0.96; In 1: 2.25 -1.95 -3.46", "electrons": "one more than O²⁻, OH⁻, H⁻ and H₂ need", "energy_over_the_mean_of_the_two_neighbouring_charges'_forms_in_HSE06_in_dft,_which_is_positive_if_this_form_is_never_the_stable_one_eV": -0.01, "spin's_spread": {"r²SCAN": 0.052, "LAK": 0.051, "HSE06": 0.045}, "atom_with_the_most_spin_in_its_sphere": {"r²SCAN": "In 3", "LAK": "In 3", "HSE06": "In 3"}, "nuclei,_which_are_any_H_and_the_atoms_with_the_most_spin_or_contact_density": [{"nucleus": "¹¹⁵In of atom 3", "neighbours": "O at 2.06, 2.07, 2.11 and 2.64 Å; nearest metal Ga at 3.28 Å", "from_the_defect_Å": 1.91, "in_the_perfect_film": "O at 2.03, 2.04, 2.04 and 2.09 Å; nearest metal Ga at 3.24 Å", "moved_from_there_Å": 0.18, "spin_in_s,_p_and_d": {"r²SCAN": "0.092 0.071 0.002", "LAK": "0.097 0.077 0.000", "HSE06": "0.104 0.071 0.004"}, "isotropic_coupling_MHz": {"r²SCAN": 2782, "LAK": 2693, "HSE06": 2913}, "principal_values_MHz": {"r²SCAN": [2711, 2711, 2923], "LAK": [2617, 2618, 2843], "HSE06": [2837, 2838, 3064]}}, {"nucleus": "¹¹⁵In of atom 13", "neighbours": "O at 2.05, 2.07, 2.25, 2.41 and 2.53 Å; nearest metal In at 3.34 Å", "from_the_defect_Å": 1.97, "in_the_perfect_film": "O at 2.04, 2.07, 2.07, 2.23, 2.44 and 2.61 Å; nearest metal In at 3.30 Å", "moved_from_there_Å": 0.12, "spin_in_s,_p_and_d": {"r²SCAN": "0.056 0.051 0.009", "LAK": "0.058 0.057 0.008", "HSE06": "0.061 0.051 0.010"}, "isotropic_coupling_MHz": {"r²SCAN": 1684, "LAK": 1620, "HSE06": 1698}, "principal_values_MHz": {"r²SCAN": [1626, 1631, 1794], "LAK": [1559, 1562, 1740], "HSE06": [1638, 1641, 1813]}}, {"nucleus": "¹⁷O of atom 148", "neighbours_(and_how_many_O_each_metal_has)": "Ga at 1.81 Å (4 O), In at 2.07 Å (5 O), In at 2.11 Å (5 O)", "from_the_defect_Å": 3.23, "in_the_perfect_film": "Ga at 1.80 Å (4 O), In at 2.07 Å (6 O), In at 2.10 Å (5 O)", "moved_from_there_Å": 0.03, "spin_in_s,_p_and_d": {"r²SCAN": "0.004 0.054 0.000", "LAK": "0.004 0.056 0.000", "HSE06": "0.004 0.053 0.000"}, "isotropic_coupling_MHz": {"r²SCAN": -34.0, "LAK": -35.7, "HSE06": -33.6}, "principal_values_MHz": {"r²SCAN": [-23.1, -23.3, -55.5], "LAK": [-25.2, -25.3, -56.7], "HSE06": [-22.8, -22.9, -55.1]}}, {"nucleus": "¹⁷O of atom 160", "neighbours_(and_how_many_O_each_metal_has)": "Ga at 1.85 Å (4 O), In at 2.18 Å (6 O), In at 2.26 Å (6 O), In at 2.64 Å (4 O)", "from_the_defect_Å": 2.97, "in_the_perfect_film": "Ga at 1.86 Å (4 O), In at 2.15 Å (6 O), In at 2.21 Å (6 O)", "moved_from_there_Å": 0.06, "spin_in_s,_p_and_d": {"r²SCAN": "0.004 0.037 0.000", "LAK": "0.004 0.038 0.000", "HSE06": "0.005 0.034 0.000"}, "isotropic_coupling_MHz": {"r²SCAN": -38.1, "LAK": -39.4, "HSE06": -39.4}, "principal_values_MHz": {"r²SCAN": [-30.7, -30.9, -52.6], "LAK": [-32.1, -32.4, -53.6], "HSE06": [-32.2, -32.3, -53.7]}}, {"nucleus": "¹¹⁵In of atom 2", "neighbours": "O at 2.05, 2.07, 2.14, 2.15 and 2.27 Å; nearest metal Ga at 3.04 Å", "from_the_defect_Å": 5.32, "in_the_perfect_film": "O at 2.05, 2.06, 2.11, 2.16 and 2.25 Å; nearest metal Ga at 3.07 Å", "moved_from_there_Å": 0.02, "spin_in_s,_p_and_d": {"r²SCAN": "0.004 0.003 0.001", "LAK": "0.004 0.004 0.001", "HSE06": "0.004 0.003 0.001"}, "isotropic_coupling_MHz": {"r²SCAN": 105, "LAK": 93, "HSE06": 103}, "principal_values_MHz": {"r²SCAN": [101, 101, 113], "LAK": [89, 89, 101], "HSE06": [99, 99, 111]}}, {"nucleus": "¹¹⁵In of atom 1", "neighbours": "O at 2.06, 2.10, 2.10, 2.18 and 2.21 Å; nearest metal In at 3.17 Å", "from_the_defect_Å": 4.57, "in_the_perfect_film": "O at 2.06, 2.06, 2.08, 2.16 and 2.24 Å; nearest metal In at 3.16 Å", "moved_from_there_Å": 0.06, "spin_in_s,_p_and_d": {"r²SCAN": "0.001 0.000 0.000", "LAK": "0.001 0.000 0.000", "HSE06": "0.001 0.000 0.000"}, "isotropic_coupling_MHz": {"r²SCAN": 31.0, "LAK": 25.4, "HSE06": 27.3}, "principal_values_MHz": {"r²SCAN": [30.2, 30.4, 32.3], "LAK": [24.6, 24.8, 27.0], "HSE06": [26.6, 26.7, 28.6]}}], "ESR_pattern's_standard_deviation_mT": {"whole": {"r²SCAN": 334.1, "LAK": 322.9, "HSE06": 346.4}, "without_the_nucleus_that_adds_most": {"r²SCAN": 173.3, "LAK": 166.8, "HSE06": 174.8}}, "run_times": ["r²SCAN single point with spin, and hyperfine couplings, in VASP (167 atoms): 3,304 s on 16 vCPUs (Intel Xeon).", "LAK single point with spin, and hyperfine couplings, in VASP (167 atoms): 3,125 s on 16 vCPUs (Intel Xeon).", "HSE06 single point with spin, and hyperfine couplings, in VASP (167 atoms): 4,150 s on 32 vCPUs (Intel Xeon)."]}